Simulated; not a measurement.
{"what": "The least recoil energy that knocks HfF off a surface, as in sputtering and in the ion step of plasma atomic layer etching", "surface": "a rearranged form of bare monoclinic HfO₂(001), then modified (O replaced by 2 F: 1 in the cell, or 0.9 per nm²)", "kick": "It's given to the group HfF, led by its Hf, with ligands that it shared with its neighbours, along the outward normal. All its atoms get the same velocity, whereas a real collision usually hits one. Of a recoil of the Hf alone, only 90% would be the motion of the group as a whole, so its threshold could be quite different.", "series": "Other records change the material, its ending, the modifier, its coverage, the kicked atoms or the angle.", "method": "Born–Oppenheimer molecular dynamics in plane-wave PAW DFT, with r²SCAN in VASP, a cutoff of 400 eV and no dipole correction. It has Γ alone, Gaussian smearing of 0.08 eV, whose free energy it follows, and the PAW files F, Hf_pv and O.", "search": "The kicked atoms are given one common velocity, and the rest start still, at 0 K. Velocity Verlet moves them on VASP's forces, with no thermostat and a time step that keeps each move under about 0.1 Å. As bonds stretch, the electrons are solved again from spin-polarised starts, and a lower state is taken. A trial near the threshold then goes back to about where that state became the lower. The energy that it still gains is added to the outward motion of the kicked atoms and their ligands. A trial ends once the leading atom has turned back, or has come clear, with whatever it carries, by 2.5 Å more than the covalent radii's sum and at least 4 Å, or by 0.8 Å less once it's over the whole slab and pulled by under 0.2 eV/Å. One that does neither in 1.6 ps or 700 steps, or that nears the slab's next image, counts as not leaving. One that is clear counts as leaving if it has energy to spare. That is its kinetic energy along the normal, less the binding that remains and the numerical drift of the total energy, of which a hot molecule, or one with atoms that weren't kicked, is charged only its rise's share. The binding comes from the slab and the fragment calculated apart, each neutral and as it stands. Kicks are tried until one that takes it off and one that doesn't lie within 6%. That assumes that a stronger kick never does less, which can fail where the atom runs into others or can take them with it. Where that seemed likely, a weaker kick was tried too.", "limits": "This is one site and one direction, and counts only the first flight. What leaves is taken to be neutral, and the electrons stay in their lowest state that was found. Their total spin is free to change, which a real flight may be too quick for, and would then cost more. There are no vibrations, which would spread the threshold, and no spin–orbit coupling, which would lower it for a heavy open-shell atom. It isn't the ion energy at which sputtering begins, since an ion passes on only part of its energy, and that has to be turned outwards.", "check_against_measurements": "Three thresholds in r²SCAN were checked against electron-beam damage. A threshold's largest part is the energy to free an atom, which was checked by 24 elements' cohesive energies, without zero-point or spin–orbit terms. In r²SCAN those are a mean of 0.36 eV (6%) off, and the differences between elements 0.51 eV (25%), of which 94% have the right sign. The three thresholds meet the marks that were set beforehand, and those differences miss theirs, of 20%. Neither check has a surface of this sort, so it's unchecked.", "slab": "Hf₃₂F₂O₆₃, over 106 Å². The slab was cut from the bulk crystal, with 4 trilayers, of which the lowest is held. Its back is bare and relaxed. All that, and any count in its name, describes the surface as it was first made. A further search with nothing added, on learned potentials and then in DFT, found a rearranged form, which is the start here. Its energy against the first, in eV a cell, is -0.35 in r²SCAN+rVV10, -0.07 in RPBE and -0.15 in rev-vdW-DF2. Back bonds broken: 2 Hf–O. New ones: 2 Hf–O. A real surface needn't have this form. The modified layer is the lowest, in r²SCAN+rVV10 in our DFT code, of those that learned potentials proposed after 4,955 trial structures. A plasma leaves a layer that is less ordered, and often thicker. Its lattice is r²SCAN+rVV10's, from our DFT code. Its free atoms were relaxed in r²SCAN in VASP, to a largest force of 0.04 eV/Å.", "threshold_in_r²SCAN": {"eV": 23.5, "between_eV": [23.1, 23.85], "found": "as the middle of those two kicks, to within 1.6%", "the_Hf_leaves_just_above_it_as": "HfFO₂"}, "the_kicked_atoms": {"about": "In r²SCAN, before the kick. Bonds are judged by distance, up to 1.25 times the covalent radii's sum, but none is counted between a compound's cations, and only one for an H on a non-metal. Bader's charges scatter by about 0.1 e between like atoms.", "kicked_mass_Da": 197.5, "depth_of_the_Hf_under_the_highest_atom_Å": 1.42, "bonds_to_the_rest_Å": {"Hf–O": [2.0, 2.05, 2.05, 2.16, 2.21, 2.54], "F–Hf": [2.01]}, "bonds_within_the_group_Å": {"Hf–F": [2.33]}, "in_the_way": "Going straight, a kicked Hf would pass 1.74 Å from O 91. They're 2.05 Å apart at rest, and their covalent radii sum to 2.41. That atom is carried off too.", "Bader_charges_e": {"the_kicked_Hf": 2.63, "the_whole_group": 1.88, "mean_of_the_atoms_that_hold_it": {"Hf": 2.56, "O": -1.28}}, "the_slab's_gap_on_these_k_points_eV": 4.29}, "frozen_removal_energy": {"about": "The energy to take the kicked atoms far away with every atom frozen, theirs and the slab's, as single points on the r²SCAN structure. The slab and the free atoms are each neutral, and each the lowest that a few starting spins led to. The other methods start from r²SCAN's electronic states, and only rVV10 has long-range dispersion. Nothing relaxes, so it's more than a desorption energy.", "eV": {"r²SCAN": 23.12, "r²SCAN+rVV10": 23.51, "PBEsol": 23.06, "RPBE": 20.46, "HSE06": 22.94}, "the_methods": "agree that it costs energy", "spread_eV": 3.06, "spread_%_of_r²SCAN's": 13.2, "moments_in_r²SCAN_μB": {"free HfF": 1, "the slab that is left": 3.0}}, "trials_in_r²SCAN": [{"kick_eV": 21.9, "outcome": "the Hf turned back", "after_fs": 341, "steps_calculated": 129, "highest_rise_of_the_group's_centre_Å": 5.11, "drift_of_the_total_energy_%_of_the_kick": 3.3}, {"kick_eV": 23.1, "outcome": "the Hf turned back", "after_fs": 337, "steps_calculated": 126, "highest_rise_of_the_group's_centre_Å": 5.67, "drift_of_the_total_energy_%_of_the_kick": 1.5}, {"kick_eV": 23.85, "outcome": "HfFO₂ leaves", "after_fs": 360, "steps_calculated": 136, "highest_rise_of_the_group's_centre_Å": 6.89, "kinetic_energy_along_the_normal_eV": 0.69, "binding_that_remains_eV": 0.34, "spare_eV": 0.07, "gained_by_changes_of_spin_state_eV": 0.01, "drift_of_the_total_energy_%_of_the_kick": 2.1}, {"kick_eV": 26.75, "outcome": "HfFO₂ leaves", "after_fs": 221, "steps_calculated": 100, "highest_rise_of_the_group's_centre_Å": 6.58, "kinetic_energy_along_the_normal_eV": 5.16, "binding_that_remains_eV": 0.56, "spare_eV": 4.3, "gained_by_changes_of_spin_state_eV": 0.03, "drift_of_the_total_energy_%_of_the_kick": 1.5}, {"kick_eV": 32.67, "outcome": "HfFO₂ leaves", "after_fs": 161, "steps_calculated": 97, "highest_rise_of_the_group's_centre_Å": 6.26, "kinetic_energy_along_the_normal_eV": 12.22, "binding_that_remains_eV": 0.49, "spare_eV": 11.42, "gained_by_changes_of_spin_state_eV": 0.02, "drift_of_the_total_energy_%_of_the_kick": 1.3}], "the_slowest_flight_that_left": {"about": "In r²SCAN, after the kick of 23.85 eV. The rise, the kinetic energy and the pull are along the normal, for the centre of mass of the kicked atoms with any ligands that hung on them, less any that have broken away. Their moment is that within the PAW spheres, which hold only part of it.", "columns": ["fs", "rise_Å", "kinetic_energy_eV", "the_cell's_potential_energy_eV", "pull_back_eV_per_Å", "moment_μB"], "rows": [[10.56, 0.5, 21.41, 2.19, 7.71, 0.0], [22.54, 1.02, 17.74, 4.19, 5.85, 0.0], [35.19, 1.53, 15.06, 5.68, 4.86, 0.0], [48.82, 2.03, 12.71, 8.92, 4.64, 0.0], [64.29, 2.55, 10.09, 11.1, 5.27, 0.0], [80.13, 3.01, 8.02, 12.46, 3.04, 0.0], [100.01, 3.53, 5.83, 14.22, 5.86, 0.0], [122.41, 4.01, 4.09, 14.39, -0.89, 0.0], [149.62, 4.54, 3.34, 15.33, 2.73, 0.0], [179.3, 5.04, 2.4, 15.16, 1.54, 0.0], [211.15, 5.5, 1.87, 15.7, 2.69, 0.0], [259.93, 6.02, 0.96, 18.0, -0.18, 0.0], [315.27, 6.52, 0.9, 17.84, -0.74, 0.0]], "hardest_pull_eV_per_Å": 7.78, "at_a_rise_of_Å": 0.59, "as_HfFO₂_comes_clear": {"angle_from_the_normal_deg": 56, "kinetic_energy_of_its_sideways_motion_eV": 1.56, "kinetic_energy_of_its_rotation_and_vibration_eV": 0.62, "kinetic_energy_of_the_slab_eV": 3.38, "largest_move_of_an_atom_of_the_slab_Å": 1.19}}, "tests_of_the_method": {"The frozen removal energy in r²SCAN on a shifted 2×2 mesh": {"eV": 23.14, "difference_eV": 0.01, "difference_%": 0.1}, "The frozen removal energy in r²SCAN with harder or semicore PAW files at 600 eV": {"eV": 22.96, "difference_eV": -0.17, "difference_%": -0.7}}, "structure": {"about": "In Å, with atoms counted from 0.", "cell": [[10.179, 0.0, 0.0], [0.0, 10.368, 0.0], [0.0, 0.0, 24.3]], "symbols": ["O", "O", "O", "O", "O", "O", "O", "O", "Hf", "Hf", "Hf", "Hf", "Hf", "Hf", "Hf", "Hf", "O", "O", "O", "O", "O", "O", "O", "O", "O", "O", "O", "O", "O", "O", "O", "O", "Hf", "Hf", "Hf", "Hf", "Hf", "Hf", "Hf", "Hf", "O", "O", "O", "O", "O", "O", "O", "O", "O", "O", "O", "O", "O", "O", "O", "O", "Hf", "Hf", "Hf", "Hf", "Hf", "Hf", "Hf", "Hf", "O", "O", "O", "O", "O", "O", "O", "O", "O", "O", "O", "O", "O", "O", "O", "O", "Hf", "Hf", "Hf", "Hf", "Hf", "Hf", "Hf", "Hf", "O", "O", "O", "O", "O", "O", "O", "F", "F"], "positions": [[4.043, 3.686, 2.0], [4.043, 8.87, 2.0], [9.132, 3.686, 2.0], [9.132, 8.87, 2.0], [1.29, 1.035, 2.263], [1.29, 6.219, 2.263], [6.38, 1.035, 2.263], [6.38, 6.219, 2.263], [2.806, 4.949, 2.895], [2.806, 10.134, 2.895], [7.896, 4.949, 2.895], [7.896, 10.134, 2.895], [0.106, 2.399, 3.099], [0.106, 7.583, 3.099], [5.196, 2.399, 3.099], [5.196, 7.583, 3.099], [1.55, 3.67, 3.667], [1.55, 8.854, 3.667], [6.64, 3.67, 3.667], [6.64, 8.854, 3.667], [3.633, 1.3, 3.998], [3.633, 6.484, 3.998], [8.723, 1.3, 3.998], [8.723, 6.484, 3.998], [3.923, 3.98, 4.558], [3.913, 9.151, 4.596], [9.01, 3.976, 4.582], [9.001, 9.171, 4.606], [0.862, 1.609, 4.997], [0.863, 6.792, 5.006], [5.959, 1.598, 4.973], [5.957, 6.79, 4.994], [2.482, 2.804, 5.446], [2.456, 8.005, 5.479], [7.567, 2.795, 5.454], [7.549, 7.997, 5.464], [4.772, 0.218, 5.808], [4.738, 5.415, 5.81], [9.827, 0.253, 5.831], [9.841, 5.405, 5.825], [1.224, 4.158, 6.292], [1.22, 9.375, 6.299], [6.338, 4.19, 6.255], [6.327, 9.335, 6.304], [3.204, 1.278, 6.692], [3.168, 6.478, 6.731], [8.259, 1.276, 6.686], [8.279, 6.493, 6.736], [3.611, 3.831, 7.081], [3.551, 8.997, 7.208], [8.713, 3.838, 7.158], [8.666, 9.012, 7.218], [0.461, 1.029, 7.707], [0.42, 6.16, 7.698], [5.591, 0.986, 7.602], [5.503, 6.157, 7.687], [2.088, 4.944, 8.073], [2.056, 10.139, 8.083], [7.149, 4.932, 8.055], [7.157, 10.158, 8.116], [4.411, 2.405, 8.39], [4.265, 7.509, 8.528], [9.507, 2.494, 8.534], [9.356, 7.534, 8.465], [0.912, 3.656, 9.044], [0.747, 8.766, 8.923], [6.025, 3.526, 8.863], [5.766, 8.885, 8.957], [2.897, 1.267, 9.283], [2.729, 6.382, 9.4], [8.045, 1.281, 9.305], [7.783, 6.488, 9.355], [3.396, 3.841, 9.62], [3.057, 9.1, 9.876], [8.274, 4.0, 9.77], [8.146, 9.142, 9.895], [5.303, 1.578, 10.239], [5.032, 6.808, 10.367], [0.13, 1.772, 10.478], [-0.005, 6.71, 10.445], [1.963, 2.659, 10.747], [1.434, 8.087, 10.753], [6.783, 2.859, 10.835], [6.481, 8.109, 10.803], [4.086, 0.201, 10.927], [3.813, 5.217, 11.062], [9.036, 0.33, 10.983], [8.614, 5.653, 11.055], [0.344, 9.412, 11.629], [5.418, 9.396, 11.786], [2.851, 1.297, 11.908], [7.717, 1.385, 11.903], [7.588, 6.963, 11.982], [2.26, 4.247, 11.85], [5.445, 4.181, 11.514], [2.721, 7.005, 11.951], [8.152, 4.104, 12.258]], "held_atoms": [0, 1, 2, 3, 4, 5, 6, 7, 8, 9, 10, 11, 12, 13, 14, 15, 16, 17, 18, 19, 20, 21, 22, 23], "kicked_atoms": [82, 96], "direction_of_the_kick": [0, 0, 1], "moves_of_over_0.2_Å_by_the_end_of_the_trial_at_23.85_eV": {"O 25": [-0.14, 0.07, 0.14], "O 27": [-0.15, 0.06, 0.12], "Hf 35": [-0.11, 0.2, 0.24], "Hf 38": [-0.22, 0.1, 0.08], "O 41": [-0.3, -0.31, 0.34], "O 43": [-0.26, 0.05, 0.31], "O 44": [-0.3, -0.27, -0.11], "O 47": [0.2, 0.3, -0.03], "O 48": [0.0, -0.14, 0.27], "O 49": [-0.21, -0.08, 0.28], "O 51": [-0.27, 0.21, 0.2], "O 53": [0.18, 0.23, -0.16], "O 54": [-0.18, 0.27, 0.03], "O 55": [0.18, 0.18, 0.07], "Hf 56": [-0.04, 0.04, -0.26], "Hf 57": [-0.06, 0.17, 0.12], "Hf 58": [0.14, 0.08, 0.22], "Hf 59": [-0.47, 0.2, 0.31], "Hf 60": [0.03, 0.28, 0.54], "Hf 63": [0.28, 0.35, -0.21], "O 65": [-0.27, 0.62, 0.29], "O 66": [-0.1, 0.34, 0.33], "O 67": [-0.14, 0.01, 0.43], "O 68": [-0.2, 0.32, -0.02], "O 70": [0.05, -0.15, 0.16], "O 71": [0.34, 0.31, 0.01], "O 72": [0.13, 0.16, 0.79], "O 73": [-0.18, 0.28, 0.33], "O 74": [0.41, 0.25, 0.11], "O 75": [-0.38, 0.21, 1.11], "O 76": [0.01, -0.5, -0.16], "O 77": [-0.27, 0.01, 0.32], "O 79": [0.29, 0.42, 0.06], "Hf 81": [-0.35, 0.73, 0.29], "Hf 82": [1.43, -1.75, 6.9], "Hf 83": [-0.14, -0.05, 0.54], "Hf 84": [0.01, -0.07, 0.38], "Hf 85": [-0.96, 0.52, 0.0], "Hf 86": [-0.34, 0.29, 0.44], "Hf 87": [0.39, 0.15, -0.1], "O 88": [-0.28, 0.55, 0.57], "O 89": [-0.29, -0.18, 0.62], "O 90": [0.23, 0.34, 0.09], "O 91": [1.01, -0.31, 4.13], "O 92": [0.03, -0.31, 0.03], "O 93": [-1.03, 0.4, -0.17], "O 94": [2.49, -4.88, 6.38], "F 95": [-0.47, 0.39, 0.25], "F 96": [1.0, -2.36, 6.83]}}, "run_times": ["r²SCAN relaxation in VASP (97 atoms): 873 s on 16 vCPUs (AMD EPYC).", "single point in VASP (r²SCAN), 9 runs (93 to 97 atoms): 111 to 1,880 s each on 16 vCPUs (AMD EPYC, Intel Xeon).", "single points of a free atom or molecule in VASP, in several spin states (r²SCAN), 5 runs (2 to 4 atoms): 148 to 232 s each on 16 vCPUs (AMD EPYC, Intel Xeon).", "a leg of a r²SCAN trajectory in VASP, 20 runs (97 atoms): 1,073 to 5,214 s each on 16 vCPUs (AMD EPYC, Intel Xeon).", "single points in VASP (r²SCAN, r²SCAN+rVV10, PBEsol, RPBE), 2 runs (95 to 97 atoms): 250 to 728 s each on 16 vCPUs (AMD EPYC).", "single points of a free atom or molecule in VASP, in several spin states (r²SCAN, r²SCAN+rVV10, PBEsol, RPBE) (2 atoms): 223 s on 16 vCPUs (Intel Xeon).", "r²SCAN single point in VASP, with Bader's charges by critic2 (97 atoms): 220 s on 16 vCPUs (AMD EPYC).", "single points in VASP (r²SCAN, HSE06), 2 runs (95 to 97 atoms): 937 to 3,297 s each on 16 vCPUs (AMD EPYC).", "single points of a free atom or molecule in VASP, in several spin states (r²SCAN, HSE06) (2 atoms): 211 s on 16 vCPUs (AMD EPYC)."]}